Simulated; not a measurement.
{"formula": "BaAl4S7", "space_group": "Pmn2_1", "property": "point defect", "of": {"defect": "Eu on Ba's site"}, "method": {"name": "HSE06 supercell at one k-point, with the atoms held where r²SCAN left them after a search in PBEsol, and corrected for its size", "program": "VASP 6.6.1, with our DFT code for the band gap and the permittivities, and pydefect 0.10.1 for the correction", "known_error": "Levels of a 4f shell weren't checked against measurement, but in r²SCAN Eu's lay 1.1 and 2.9 eV nearer the valence band, in two crystals, than an empirical model of spectra puts them."}, "notes": ["Charges from +3 to −1 were calculated, in a supercell of 96 atoms whose images lie 12.5 Å apart. There, at one mean-value k-point, away from Γ, VASP relaxed 17 defect structures with PBEsol, and then, with r²SCAN, the best at each charge that the defect held. A relaxation stops, often at its first step in the second functional, once it is predicted to gain under 4 meV more in the first or 8 meV in the second, and that gain is counted. One that runs out of steps may have up to 50 meV left. The size correction (after Kumagai and Oba) uses a static permittivity of 11.4 to 14.5 by axis.", "Each charge's spin was set by Hund's rule.", "The remaining notes are on the crystal's structure and ground state.", "The gap in r²SCAN is typically 20 to 30% too narrow, by our tests."], "caution": "Some of these results are doubtful; see the notes after them.", "structure": {"cell": {"a": 14.908, "b": 6.253, "c": 5.924}, "sites": [["Ba", "2a", 0, 0.1566, 0], ["Al", "4b", 0.1194, 0.6711, 0.4009], ["Al", "4b", 0.2479, 0.1848, 0.4179], ["S", "2a", 0, 0.856, 0.5152], ["S", "4b", 0.1168, 0.3283, 0.5058], ["S", "4b", 0.1193, 0.6939, 0.0232], ["S", "4b", 0.2511, 0.1672, 0.0286]], "relaxed_in": "r²SCAN", "starting_structure": "a measured one from the Crystallography Open Database"}, "values": {"stable_charges": null, "transition_levels": null}, "ground_state": {"method": "r²SCAN", "program": "our DFT code", "energy_above_hull_meV_per_atom": 0, "magnetic_order": "none"}, "notes_on_the_results": {"notes": ["VASP then ran HSE06 on three of the defect's structures and on the perfect cell, with the atoms held. Those are the states that were stable in r²SCAN or might become so, with any other spin that lay lowest in PBEsol but that neither of the two could hold, and the hybrid hasn't tested any other charge. The valence-band top is the perfect cell's highest level, moved by r²SCAN's step from its k-point to the true top, and the gap of 4.2 eV is HSE06's by our DFT code.", "Its levels in HSE06 aren't settled, since not every run finished soundly.", "Counting from the valence-band top, the study from r²SCAN's energies, in the same gap, has (+1/0) at 0.78 eV. Not all of that study's levels are settled.", "These further numbers aren't settled. By HSE06's own states, at 0 and −1, the charge is 0 throughout the gap."]}, "run_times": {"this_property": ["Our DFT code, r²SCAN single point (24 atoms, 18 k-points): 18 s on 4 vCPUs (AMD EPYC).", "Our DFT code, HSE06 single point with band energies (24 atoms, 12 k-points, bands at 3 k-points): 92 s on 16 vCPUs (AMD EPYC).", "Our DFT code, r²SCAN single point with band energies (24 atoms, 36 k-points, bands at 4 k-points): 26 s on 4 vCPUs (AMD EPYC).", "Our DFT code, r²SCAN DFPT Γ-point phonons, permittivity and Born charges with their ground state (24 atoms, 18 k-points, further k-points of its own for the field's response): 72 s on 16 vCPUs (AMD EPYC).", "Our DFT code, r²SCAN DFPT Γ-point phonons with their ground state (24 atoms, 72 k-points): 2.1 min on 16 vCPUs (AMD EPYC).", "pydefect, finite-size charge corrections, 18 runs: 2 to 5 s each on 4 vCPUs, summing to 51 s.", "Its runs, timed or not, include those on the perfect crystal, and the semilocal search for the defect's structures."]}}